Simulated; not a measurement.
{"formula": "CoTe2", "space_group": "P-3m1", "property": "electric field gradients and quadrupole couplings", "method": {"name": "r²SCAN+rVV10", "program": "dft", "known_error": "In our tests on 74 crystals, 83 quadrupole couplings of various elements lay typically 10% from the measured ones, and within 25% four times in five, though small ones can be far off."}, "notes": ["The gradients are for atoms at rest. Vzz is the tensor's principal value of largest size. A coupling is the size of eQVzz/h, for the isotope's tabulated quadrupole moment Q (Stone, IAEA, INDC(NDS)-0833, 2021).", "Spin–orbit coupling is left out, which can move the gradients at and beside Te. In our tests it moved some heavy elements' by next to nothing, and Bi's in Bi₂Se₃ by over half.", "The remaining notes are on the crystal's structure and ground state.", "A real form can lie above another if it is made at high pressure or temperature. DFT can also misrank two forms, as r²SCAN puts rutile above anatase, and hcp Co above bcc."], "caution": "Some of these results are doubtful; see the notes after them.", "values": {"sites": {"Co": {"Vzz_1e21_V_per_m2": 1.66, "asymmetry": 0.0, "Vzz_axis": "along c", "isotope": "59Co", "quadrupole_coupling_size_MHz": 16.8, "highest_NQR_line_MHz": 3.6}, "Te": {"Vzz_1e21_V_per_m2": 1.26, "asymmetry": 0.0}}}, "structure": {"cell": {"a": 3.748, "c": 5.542}, "sites": [["Co", "1a", 0, 0, 0], ["Te", "2d", "1/3", "2/3", 0.2382]], "relaxed_in": "r²SCAN+rVV10", "starting_structure": "a calculated one from the Materials Project"}, "ground_state": {"method": "r²SCAN+rVV10", "program": "dft", "energy_above_hull_meV_per_atom": 21, "magnetic_order": "none"}, "notes_on_the_results": {"notes": ["By Löwdin's projections, Co's d orbitals hold 8.00 electrons, and dxy + dx²−y² − (dxz + dyz)/2 − dz² is +0.03, with z along the axis of Vzz. These counts move charge from anions to cations, so they compare only between sites with like neighbours, and to about 0.03 electron. A positive imbalance makes Vzz more positive, but uneven p orbitals, which aren't counted, often outweigh it.", "At Te, a coarser mesh of k-points may change the gradient by up to a quarter, or by 0.04 × 10²¹ V/m² where it is small.", "The remaining notes are on the crystal's structure and ground state.", "The crystal lies 21 meV per atom above another structure of this formula, a measured one (COD 1011357) in space group Pnnm."]}, "run_times": {"this_property": ["r²SCAN+rVV10 single point with electric field gradients, 2 runs (3 atoms): 9 s (7,260 k-points) and 16 s (17,340 k-points) on 16 vCPUs (AMD EPYC).", "r²SCAN+rVV10 single point (3 atoms, 3,600 k-points): 18 s on 4 vCPUs (AMD EPYC).", "Together these used 7.9 vCPU-minutes."]}}